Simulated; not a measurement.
{"formula": "C14H16AlNS2", "space_group": "P-1", "property": "band gap", "method": {"name": "HSE06, without phonons or spin–orbit coupling, but for the values that name the coupling", "program": "dft", "known_error": ""}, "notes": ["Coordinates of k are in the reciprocal axes of the conventional cell."], "values": {"band_gap_eV": 3.45, "gap_type": "direct", "valence_top_at": "zone-boundary point k = (0.5, 0.5, 0)", "conduction_bottom_at": "zone-boundary point k = (0.5, 0.5, 0)", "least_direct_gap_eV": 3.45, "band_gap_with_spin_orbit_eV": 3.45}, "structure": {"cell": {"a": 8.129, "b": 8.98, "c": 10.216, "alpha": 88.42, "beta": 83.54, "gamma": 70.83}, "sites": [["N", "2i", 0.0511, 0.2191, 0.3869], ["H", "2i", 0.0179, 0.3682, 0.8842], ["H", "2i", 0.043, 0.9614, 0.813], ["H", "2i", 0.183, 0.1614, 0.0254], ["H", "2i", 0.2202, 0.4899, 0.2507], ["H", "2i", 0.214, 0.8529, 0.2618], ["H", "2i", 0.2047, 0.9207, 0.0281], ["H", "2i", 0.1863, 0.3377, 0.0911], ["H", "2i", 0.2701, 0.1473, 0.7894], ["H", "2i", 0.2941, 0.0654, 0.5571], ["H", "2i", 0.3571, 0.8424, 0.3805], ["H", "2i", 0.3847, 0.1899, 0.0388], ["H", "2i", 0.3819, 0.6241, 0.0604], ["H", "2i", 0.4368, 0.8231, 0.2128], ["H", "2i", 0.4319, 0.3216, 0.3291], ["H", "2i", 0.4181, 0.8628, 0.7142], ["H", "2i", 0.4751, 0.1725, 0.4469], ["Al", "2i", 0.2817, 0.1186, 0.2684], ["C", "2i", 0.0261, 0.3354, 0.7818], ["C", "2i", 0.0544, 0.2469, 0.5196], ["C", "2i", 0.0922, 0.6304, 0.4239], ["C", "2i", 0.0995, 0.6933, 0.6541], ["C", "2i", 0.1071, 0.5844, 0.2931], ["C", "2i", 0.1219, 0.8487, 0.8482], ["C", "2i", 0.154, 0.7097, 0.78], ["C", "2i", 0.1694, 0.2099, 0.7279], ["C", "2i", 0.1845, 0.164, 0.5976], ["C", "2i", 0.2098, 0.8273, 0.9617], ["C", "2i", 0.2524, 0.2098, 0.0893], ["C", "2i", 0.3073, 0.6728, 0.9793], ["C", "2i", 0.3252, 0.8885, 0.2827], ["C", "2i", 0.4553, 0.1952, 0.3433], ["S", "2i", 0.2411, 0.5624, 0.538], ["S", "2i", 0.2927, 0.5529, 0.8576]], "relaxed_in": "r²SCAN+rVV10", "starting_structure": "a measured one from the Crystallography Open Database"}, "ground_state": {"method": "r²SCAN+rVV10", "program": "dft", "energy_above_hull_meV_per_atom": 232, "band_gap_eV": 2.71, "magnetic_order": "none"}, "notes_on_the_results": {"notes": ["Spin–orbit coupling doesn't change the gap in r²SCAN on this structure, and so is taken not to change HSE06's.", "The remaining notes are on the crystal's structure and ground state.", "Its volume ends 7% smaller than in the measured structure from which it began. The calculation leaves out thermal and zero-point expansion."]}, "run_times": {"this_property": ["HSE06 single point with band energies (68 atoms, 18 k-points, bands at 6 k-points): 26 s on 32 vCPUs (Intel Xeon).", "r²SCAN single point, 2 runs (68 atoms): 13 s (18 k-points) and 17 s (60 k-points) on 16 vCPUs (Intel Xeon).", "r²SCAN single point with band energies, 3 runs (68 atoms, 18 k-points): from 11 s (bands at 45 k-points) to 21 s (bands at 65 k-points) on 16 vCPUs, summing to 46 s.", "r²SCAN+SOC single point with band energies (68 atoms, 18 k-points, with a search for the band edges over many further k-points): 45 s on 16 vCPUs (Intel Xeon).", "Together these used 46 vCPU-minutes.", "Of these, the runs added for a study of the band edges with spin–orbit coupling (methods run: r²SCAN, r²SCAN+SOC) used 32 vCPU-minutes.", "A calculation may also rest on runs that weren't added for it."]}}